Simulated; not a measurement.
{"formula": "CuZnGaSe3", "space_group": "Cm", "property": "point defect", "of": {"defect": "Cu on Zn's site"}, "method": {"name": "r²SCAN supercell at one k-point, searched from several starting structures in PBEsol, corrected for its size, and set against HSE06's band edges", "program": "VASP 6.6.1, with our DFT code for the band edges and the permittivity, and pydefect 0.10.1 for the correction", "known_error": "This sort of defect wasn't checked systematically, but donors' levels deeper than 0.1 eV were 0.4 eV from measured ones on average, and anion vacancies' 0.6 eV; formation energies were 0.5 eV off for Schottky and Frenkel pairs, nearly all in halides, and a like calculation of neutral oxygen vacancies was 0.8 eV off."}, "notes": ["Charges from +1 to −3 were calculated, in a supercell of 48 atoms whose images lie 9.7 Å apart. There, at one mean-value k-point, away from Γ, VASP relaxed 17 defect structures with PBEsol, and then, with r²SCAN, the best at each charge that the defect held. A relaxation stops, often at its first step in the second functional, once it is predicted to gain under 4 meV more in the first or 8 meV in the second, and that gain is counted. One that runs out of steps may have up to 50 meV left. The size correction (after Kumagai and Oba) uses a static permittivity of 10.3 to 10.9 by axis, from our DFT code's perturbation theory with r²SCAN. That functional gives this crystal a direct gap of only 0.43 eV, so the permittivity is a rough one, from a coarse k-mesh that avoids the points of high symmetry.", "Where Cu has a partly filled d or f shell, its levels are less sure, since r²SCAN misplaces such a shell.", "The remaining notes are on the crystal's structure and ground state.", "r²SCAN puts Cu's and Ag's filled d levels too high, so such a compound's gap is typically 0.6 to 1.1 eV too narrow, and can close."], "caution": "Some of these results are doubtful; see the notes after them.", "structure": {"cell": {"a": 13.153, "b": 3.971, "c": 5.63, "beta": 115.33}, "sites": [["Cu", "2a", 0, 0, 0], ["Zn", "2a", 0.3358, 0, 0.3422], ["Ga", "2a", 0.6635, 0, 0.6838], ["Se", "2a", 0.1636, 0, 0.4212], ["Se", "2a", 0.4996, 0, 0.763], ["Se", "2a", 0.8347, 0, 0.0857]], "relaxed_in": "r²SCAN", "starting_structure": "a calculated one from the Materials Project"}, "values": {"host_band_gap_eV": 1.19, "stable_charges": [0, -1], "transition_levels": [{"charges": "0/-1", "above_valence_band_eV": 0.4, "below_conduction_band_eV": 0.8}], "formation_energy_with_fermi_level_at_valence_band_top_eV": {"0": 0.05, "-1": 0.45}, "formation_energy_with_fermi_level_in_mid_gap_eV": -0.14, "growth_for_these_energies": {"favours_the_defect": "most", "chemical_potentials_from_elements_at_0_K_eV": {"Cu": -0.48, "Zn": -1.7}, "in_equilibrium_with": ["the phases into which the crystal would decompose, in its place", "solid ZnSe from the Materials Project", "solid CuGaSe₂ from the Materials Project", "solid Cu₂GaSe₃ from OQMD"]}, "opposite_growth": {"chemical_potentials_from_elements_at_0_K_eV": {"Cu": 0.0, "Zn": -0.81}, "in_equilibrium_with": ["the phases into which the crystal would decompose, in its place", "elemental Cu", "solid CuGaSe₂ from the Materials Project", "solid ZnGa₂Se₄ from the Materials Project"], "adds_to_formation_energy_eV": 0.42}, "unpaired_electrons": {"0": 1, "-1": 0}}, "ground_state": {"method": "r²SCAN", "program": "our DFT code", "energy_above_hull_meV_per_atom": 15, "magnetic_order": "none"}, "notes_on_the_results": {"notes": ["Aligned by the mean electrostatic potential, HSE06's valence-band top lies 0.56 eV below r²SCAN's, and its conduction-band bottom 0.20 eV above r²SCAN's, whose gap is 0.43 eV with the supercell's settings. Unless it is said below, a deep level stays put while those edges move, so its depth changes by that edge's shift.", "At a charge of −1, it has 4 Se at 2.38 to 2.40 Å, where Zn had 4 Se at 2.43 to 2.49 Å. At a charge of 0, with one unpaired electron and 59% of the atoms' spin on five Cu and one Se, it has 4 Se at 2.37 to 2.41 Å, where Zn had 4 Se at 2.43 to 2.49 Å.", "These energies put the crystal 15 meV per atom above its competing phases of other formulas, which is within the functional's error, so it is taken as level with them, which narrows the chemical potentials' range or fixes them.", "The following capture's numbers are only for information, and aren't settled, since its level may in truth be shallow. At a charge of 0 the defect can capture an electron from the conduction-band bottom, which frees 0.80 eV. The atoms then move, by 0.9 amu^½ Å in mass-weighted distance, and give 0.07 eV to phonons, so the emission peaks at 0.72 eV. Of that relaxation, 0.05 eV is the correction for the cell's size, mostly for the ions' polarisation beyond it. The motion and its forces are only those within the cell. They relax too little within the cell for the phonons' energy to be told from noise, but by a classical estimate the band is 0.15 eV wide at half its height at 300 K. As it came, that energy is 25 meV, for a Huang–Rhys factor of 3.0, which is only for information. The two states' parabolas cross 1.8 eV up, which is the classical barrier to capture without light. Any error in HSE06's gap passes into these energies.", "With the Fermi level at the valence-band top, the formation energy is 1.20 eV at a charge of +1 and 4.59 eV at −3. By these runs those charges are never stable, and in a larger cell the defect may not keep them.", "With the Fermi level less than 0.74 eV below the conduction-band bottom its energy is below zero, so it would form until it had pushed the Fermi level back.", "The depth of the level (0/−1) is nearly all the valence-band top's move to HSE06's and the size correction, so it may in truth be shallow. Only the nearest neighbours are listed, so longer bonds may be left out."]}, "run_times": {"this_property": ["Our DFT code, r²SCAN single point (6 atoms, 64 k-points): 9 s on 4 vCPUs (AMD EPYC).", "Our DFT code, HSE06 single point with band energies (6 atoms, 135 k-points, bands at 3 k-points): 2.0 min on 16 vCPUs (AMD EPYC).", "Our DFT code, r²SCAN single point with band energies (6 atoms, 135 k-points, bands at 4 k-points): 13 s on 4 vCPUs (AMD EPYC).", "Our DFT code, r²SCAN DFPT permittivity and Born charges with their ground state (6 atoms, 72 k-points): 1.7 min on 16 vCPUs (AMD EPYC).", "Our DFT code, r²SCAN DFPT Γ-point phonons with their ground state (6 atoms, 72 k-points): 6.8 min on 16 vCPUs (AMD EPYC).", "pydefect, finite-size charge corrections, 20 runs: 2 to 3 s each on 4 vCPUs, summing to 43 s.", "Its runs, timed or not, include those on the perfect crystal, and any on an element, but not those behind its hull of competing phases."]}}